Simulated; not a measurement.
{"formula": "YAgGa2", "space_group": "Cmcm", "property": "electric field gradients and quadrupole couplings", "method": {"name": "r²SCAN", "program": "dft", "known_error": "In our tests on 74 crystals, 83 quadrupole couplings of various elements lay typically 10% from the measured ones, and within 25% four times in five, though small ones can be far off."}, "notes": ["The gradients are for atoms at rest. Vzz is the tensor's principal value of largest size. A coupling is the size of eQVzz/h, for the isotope's tabulated quadrupole moment Q (Stone, IAEA, INDC(NDS)-0833, 2021)."], "caution": "Some of these results are doubtful; see the notes after them.", "values": {"sites": {"Y": {"Vzz_1e21_V_per_m2": 1.61, "asymmetry": 0.14}, "Ag": {"Vzz_1e21_V_per_m2": -1.13, "asymmetry": 0.51}, "Ga": {"Vzz_1e21_V_per_m2": 2.53, "asymmetry": 0.12, "Vzz_axis": "at 33° to its shortest bond (to Ga)", "isotope": "69Ga", "quadrupole_coupling_size_MHz": 10.5, "highest_NQR_line_MHz": 5.25}}}, "structure": {"cell": {"a": 4.515, "b": 10.4, "c": 6.589}, "sites": [["Y", "4c", 0, 0.0943, 0.25], ["Ag", "4c", 0, 0.7989, 0.25], ["Ga", "8f", 0, 0.3833, 0.0534]], "relaxed_in": "r²SCAN", "starting_structure": "a calculated one from the Alexandria database"}, "ground_state": {"method": "r²SCAN", "program": "dft", "energy_above_hull_meV_per_atom": 62, "magnetic_order": "none"}, "notes_on_the_results": {"notes": ["Among the atoms of Ga, Vzz lies along 2 different directions.", "By Löwdin's projections, Ga's p orbital along the axis of Vzz holds 0.78 electrons, and the two across it 0.85 each on average. These counts move charge from anions to cations, so they compare only between sites with like neighbours, and to about 0.03 electron. In our tests an imbalance of under 0.2 electron followed the gradient poorly.", "At Y and Ag, a coarser mesh of k-points may change the gradient by up to a quarter, or by 0.04 × 10²¹ V/m² where it is small.", "The remaining notes are on the crystal's structure and ground state.", "Another structure of this formula, one built by analogy with a form of TbAgGa₂, in space group Pnma, lies 41 meV per atom below the crystal."]}, "run_times": {"this_property": ["r²SCAN single point with electric field gradients, 2 runs (8 atoms): 8 s (1,344 k-points) and 14 s (2,560 k-points) on 16 vCPUs (AMD EPYC).", "r²SCAN single point (8 atoms, 600 k-points): 31 s on 4 vCPUs (Intel Xeon).", "Together these used 7.9 vCPU-minutes."]}}